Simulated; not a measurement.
{"formula": "Cu3Mn2F12·12H2O", "space_group": "P-1", "property": "surface energy and band edges", "of": {"face": "(0 0 1)", "terminations": ["FO, with F at 0.09 Å beneath it as cut", "FH, with 2 H at 0.43 Å beneath it as cut"]}, "method": {"name": "r²SCAN+U (U = 1.7 eV on Mn) on a slab", "program": "dft"}, "notes": ["The cut breaks 1.8 Cu–F (2.38 Å), 1.8 Mn–F (1.89 Å) and 1.8 O–H (0.98 Å) bonds per nm², besides 3.6 H–F (1.51 to 1.76 Å) contacts, for the two new faces together.", "The slab's two sides differ, so its energy and stress are their means, and any pair of numbers is in the order of the terminations.", "The slab is bare and stoichiometric. A learned potential (PET-OMat) chose its cut and starting positions, from which r²SCAN+U relaxed it, with its middle held.", "The remaining notes are on the crystal's structure and ground state.", "r²SCAN+U can choose the wrong magnetic order, or give one to a crystal that really has none."], "caution": "Some of these results are doubtful; see the notes after them.", "structure": {"cell": {"a": 7.455, "b": 7.535, "c": 8.091, "alpha": 89.66, "beta": 88.44, "gamma": 86.76}, "sites": [["Cu", "1a", 0, 0, 0], ["Cu", "1e", 0.5, 0.5, 0], ["Cu", "1f", 0.5, 0, 0.5], ["Mn", "1d", 0.5, 0, 0], ["Mn", "1g", 0, 0.5, 0.5], ["O", "2i", 0.0341, 0.2321, 0.1033], ["O", "2i", 0.0749, 0.0995, 0.7856], ["O", "2i", 0.2481, 0.966, 0.4496], ["O", "2i", 0.2561, 0.5142, 0.9071], ["O", "2i", 0.425, 0.5964, 0.2144], ["O", "2i", 0.4815, 0.2431, 0.4144], ["H", "2i", 0.0168, 0.2153, 0.7585], ["H", "2i", 0.022, 0.2261, 0.2272], ["H", "2i", 0.1571, 0.2657, 0.0802], ["H", "2i", 0.2067, 0.1098, 0.7755], ["H", "2i", 0.1649, 0.0712, 0.4392], ["H", "2i", 0.1801, 0.8796, 0.5126], ["H", "2i", 0.1677, 0.6118, 0.9316], ["H", "2i", 0.2573, 0.499, 0.7868], ["H", "2i", 0.2957, 0.6013, 0.2433], ["H", "2i", 0.3968, 0.3269, 0.4724], ["H", "2i", 0.4506, 0.2452, 0.2968], ["H", "2i", 0.4687, 0.7168, 0.2278], ["F", "2i", 0.0039, 0.235, 0.4128], ["F", "2i", 0.0873, 0.582, 0.2941], ["F", "2i", 0.2305, 0.4553, 0.5755], ["F", "2i", 0.2834, 0.902, 0.0274], ["F", "2i", 0.4029, 0.2217, 0.1009], ["F", "2i", 0.4218, 0.1033, 0.7707]], "relaxed_in": "r²SCAN+U (U = 1.7 eV on Mn)", "starting_structure": "a measured one from the Crystallography Open Database", "slab": {"atoms": 159, "thickness_A": 24.3, "surface_cell": {"a": 7.45, "b": 7.54, "gamma": 86.8}}}, "values": {"mean_surface_energy_J_per_m2": null, "ionisation_energy_eV": null, "electron_affinity_eV": null}, "ground_state": {"method": "r²SCAN+U", "program": "dft", "energy_above_hull_meV_per_atom": 0, "magnetic_order": "ferrimagnetic", "kind_of_order_is_decided_in_this_method": false}, "notes_on_the_results": {"notes": ["The slab, or the cell that it's set against, may not have kept the crystal's state of spins and orbitals, since the slab has under a quarter of that cell's gap. More than 3.5 Å below the face, neighbouring atoms move 0.7 Å against each other as the slab relaxes, so it may no longer be a piece of this crystal. So its figures are unreliable, and none is given as a value.", "In the slab's middle, the orbitals that have a U started from the crystal's own filling. Near its faces they went on from a thinner slab's, which had started from that too. The free atoms were slightly shaken. Some or all of the outer Mn ions ended in another filling than the crystal's. The outer ions' other fillings weren't searched, and one may lie lower.", "The remaining notes are on the crystal's structure and ground state.", "The magnetic order is undecided, since the lowest states are too close to rank with confidence.", "The gap depends on the order: in r²SCAN+U and on the same k-points, another state, with opposed spins and no net moment, has a gap that is 0.10 eV wider.", "The crystal has moments on Cu, which has no U, and in our tests on such compounds the gap in r²SCAN+U was typically a third of HSE06's."], "on_the_method": {"known_error": "None applies, since it gives no value."}}, "run_times": {"this_property": ["The learned potential PET-OMat, first guess at the structure, which DFT may not use (53 atoms): 20 s on 4 vCPUs (AMD EPYC).", "The learned potential PET-OMat, screening and relaxations of candidate slabs, 8 runs: from 10 s (at most 96 atoms) to 20 min (at most 200 atoms, 12 faces) on 16 vCPUs (AMD EPYC), summing to 40 min.", "r²SCAN+U single point, 34 runs (spin-polarised): from 25 s (53 atoms, 3×3×3 k-mesh) to 42 min (159 atoms, 64 k-points, cell with vacuum) on 16 vCPUs, summing to 4.6 h.", "r²SCAN+U relaxation in a fixed cell, 15 runs (spin-polarised): from 39 s (53 atoms, 30 k-points, 7 steps) to 24 min (159 atoms, 25 k-points, cell with vacuum, 10 steps) on 16 vCPUs, summing to 94 min.", "r²SCAN+U relaxation in a fixed cell (53 atoms, 576 k-points, spin-polarised, 7 steps): 10 min on 32 vCPUs (Intel Xeon).", "r²SCAN+U single point with band energies, 4 runs (spin-polarised): from 13 s (53 atoms, 16 k-points, bands at 1 k-point) to 9.8 min (159 atoms, 64 k-points, bands at 20 k-points, cell with vacuum) on 16 vCPUs (AMD EPYC), summing to 20 min.", "HSE06 single point with band energies (53 atoms, 16 k-points, bands at 1 k-point, spin-polarised): 1.9 min on 16 vCPUs (AMD EPYC).", "HSE06 single point, 2 runs (106 atoms, 6 k-points, spin-polarised, cell with vacuum): 82 to 86 min each on 32 vCPUs (Intel Xeon).", "Together these used 210 vCPU-hours.", "These runs were for 8 cuts of its faces together."]}}